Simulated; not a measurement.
{"formula": "Na3Sr2YbSb2As", "space_group": "Amm2", "property": "Bader charges", "method": {"name": "r²SCAN+rVV10, with Bader's analysis of the density", "program": "our DFT code", "known_error": "In our tests on over 100 crystals, our DFT code's and VASP's mean charges of an element differed by 0.01 e in the median, and by about 0.3 e at most, in perchlorates, where our DFT code's match a calculation with all the electrons."}, "notes": ["A Bader charge is not an oxidation state: in a salt it's usually smaller, and in an alloy it also counts how the atoms share the space.", "Our own script averages the atoms' charges, and gives any maximum of the density on a bond between two like atoms of a non-metal or metalloid to those atoms.", "The values leave out spin–orbit coupling.", "The remaining notes are on the crystal's structure and ground state.", "r²SCAN binds trivalent Yb too weakly, by about 0.6 eV for each Yb atom beyond its usual error, and divalent YbCl₂ by 0.4, in our tests against measurement.", "r²SCAN puts ytterbium's filled 4f states too high, so the real gap may be much wider than r²SCAN's.", "With spin–orbit coupling a gap in r²SCAN+rVV10 is usually too narrow, so it needn't be nearer the real one than the gap without."], "structure": {"cell": {"a": 4.687, "b": 13.68, "c": 8.057}, "sites": [["Na", "2a", 0, 0, 0], ["Na", "4d", 0, 0.1174, 0.3492], ["Sr", "4e", 0.5, 0.2026, 0.0257], ["Yb", "2b", 0.5, 0, 0.6246], ["Sb", "4d", 0, 0.16, 0.7268], ["As", "2b", 0.5, 0, 0.2449]], "relaxed_in": "r²SCAN+rVV10", "starting_structure": "a calculated one from the Open Quantum Materials Database"}, "values": {"mean_charges_e": {"Na": 0.77, "Sr": 1.36, "Yb": 1.32, "Sb": -2.1, "As": -2.16}, "mean_basin_volumes_Å3": {"Na": 10.1, "Sr": 22.4, "Yb": 21.6, "Sb": 55.1, "As": 51.5}}, "ground_state": {"method": "r²SCAN+rVV10", "program": "our DFT code", "energy_above_hull_meV_per_atom": 61, "magnetic_order": "none"}, "notes_on_the_results": {"notes": ["The remaining notes are on the crystal's structure and ground state.", "Spin–orbit coupling takes the ground state's density of states at the Fermi level from 0.00 to 1.73 per eV per atom."]}, "run_times": {"this_property": ["Our DFT code, r²SCAN+rVV10 single point with Bader charges (9 atoms, 144 k-points): 74 s on 4 vCPUs (Intel Xeon)."]}}